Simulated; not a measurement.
{"formula": "LaY3O6", "space_group": "C2", "property": "piezoelectric response", "method": {"name": "r²SCAN, from the Berry phases and stresses of strained cells, the Born charges and the vibrations at Γ, at 0 K", "program": "dft", "known_error": "In our tests of r²SCAN on three crystals like wurtzite, d₃₃ was 2 to 20% from the measured one, and a soft crystal's coefficients, or those whose electrons' and atoms' parts largely cancel, can be much further off."}, "notes": ["The coefficients are the independent ones of one domain, in Voigt's notation, with x along a and y in the plane of a and b. e is for a held strain, and d for a free crystal.", "The remaining notes are on the crystal's structure and ground state.", "The gap in r²SCAN is typically 20 to 30% too narrow, by our tests."], "structure": {"cell": {"a": 15.293, "b": 10.789, "c": 10.785, "beta": 134.85}, "sites": [["La", "2a", 0, 0, 0], ["La", "2a", 0, 0.4939, 0], ["La", "4c", 0.03, 0.7764, 0.2831], ["Y", "2b", 0, 0.0609, 0.5], ["Y", "2b", 0, 0.5543, 0.5], ["Y", "4c", 0.0344, 0.2758, 0.7812], ["Y", "4c", 0.2415, 0.2789, 0.7386], ["Y", "4c", 0.2485, 0.5261, 0.9667], ["Y", "4c", 0.2487, 0.0262, 0.5339], ["Y", "4c", 0.2497, 0.2742, 0.249], ["O", "4c", 0.1056, 0.4049, 0.7045], ["O", "4c", 0.114, 0.1517, 0.0087], ["O", "4c", 0.1152, 0.1755, 0.4747], ["O", "4c", 0.1156, 0.9096, 0.5266], ["O", "4c", 0.1232, 0.3699, 0.2684], ["O", "4c", 0.1227, 0.6482, 0.2189], ["O", "4c", 0.123, 0.6698, 0.7568], ["O", "4c", 0.1317, 0.8761, 0.993], ["O", "4c", 0.1519, 0.1361, 0.7811], ["O", "4c", 0.1534, 0.6302, 0.5256], ["O", "4c", 0.1565, 0.4112, 0.0219], ["O", "4c", 0.1591, 0.9171, 0.2917]], "relaxed_in": "r²SCAN", "starting_structure": "a guess, made by putting other elements into another crystal's structure, and relaxing or resizing it with learned potentials"}, "values": {"largest_longitudinal_e_C_per_m2": 0.21, "largest_longitudinal_d_pC_per_N": 1.1, "largest_shear_d_pC_per_N": 1.9, "size_of_hydrostatic_d_pC_per_N": 0.9, "largest_longitudinal_g_mV_m_per_N": 9.1, "largest_thickness_coupling_k2_percent": 0.2, "largest_shear_thickness_coupling_k2_percent": 0.2, "largest_clamped_film_e31f_C_per_m2": 0.13, "largest_harvesting_figure_GPa": 0.1, "e_C_per_m2": {"e14": 0.0, "e16": -0.12, "e21": -0.2, "e22": -0.13, "e23": -0.06, "e25": 0.01, "e34": -0.03, "e36": 0.01}, "d_pC_per_N": {"d14": -0.1, "d16": -1.9, "d21": -0.9, "d22": -0.3, "d23": 0.3, "d25": 0.3, "d34": -0.5, "d36": 0.1}, "elastic_constants_GPa": {"C11": 217, "C12": 107, "C13": 91.1, "C22": 203, "C23": 108, "C33": 218, "C44": 64.3, "C55": 47.7, "C66": 65.3, "C15": 1.6, "C25": 0.9, "C35": 1.4, "C46": -1.0}}, "ground_state": {"method": "r²SCAN", "program": "dft", "energy_above_hull_meV_per_atom": 22, "magnetic_order": "none"}, "notes_on_the_results": {"notes": ["The longitudinal e is largest in size along (x, y, z) = (−0.71, −0.71, 0.04), at +0.21 C/m². Of that, −0.03 comes from the electrons with the atoms held, and +0.24 from the atoms' shifts.", "A plate's most nearly longitudinal thickness vibration has a coupling k² of up to 0.2%, with the plate's normal along (x, y, z) = (−0.71, −0.71, 0.05). Along it, the static permittivity with the cell held is 14.1, and the stiffness against stretching is 224 GPa. A shear thickness vibration's k² is up to 0.2%, with the normal along a. Its motion is along (x, y, z) = (0.00, 1.00, 0.00), with an e of 0.12 C/m² in size and a stiffness at zero field of 65.3 GPa. The static permittivity along that normal is 14.1.", "In a film that its substrate holds in the plane, the transverse coefficient e₃₁,f, which is the charge on its faces for a stretch in the plane, is up to 0.13 C/m² in size, with the film's normal along b. With that normal, e₃₁,f is −0.13 C/m² for a stretch along (x, y, z) = (1.00, 0.00, −0.08), against +0.01 for one across that. Of the −0.13, +0.01 comes from the electrons with the atoms held, and −0.14 from the atoms' shifts, to which the vibration at 347 cm⁻¹ (92% O, by kinetic energy) gives −0.08. The harvesting figure e₃₁,f²/ε is up to 0.1 GPa, with the normal along b, where the film's relative permittivity is 14.1.", "In size, the largest longitudinal d is 1.1 pC/N, along (x, y, z) = (0.79, 0.62, −0.05). The largest voltage coefficient g of a plate with electrodes on its faces, which is d over the free crystal's permittivity, both along its normal, is 9.1 mV m/N, along (x, y, z) = (0.79, 0.62, −0.06). The largest shear coefficient of any cut is 1.9 pC/N in size, with the field along a, and the shear in a plane that contains the field. The hydrostatic coefficient, which is the polarisation that an equal pressure on all sides gives, is 0.9 pC/N in size. For a field along the polar axis, in whichever sense gives the larger result, the least of the three principal strain coefficients is −0.3 pC/N. That is no further from zero than its error of 0.8 pC/N, so its sign isn't settled."]}, "run_times": {"this_property": ["r²SCAN DFPT Γ-point phonons, permittivity and Born charges with their ground state (40 atoms, 24 k-points, further k-points of its own for the field's response): 4.6 min on 16 vCPUs (AMD EPYC).", "r²SCAN single point with Berry-phase polarisation, 9 runs (40 atoms, 3×3×3 k-mesh): 97 s to 4.0 min each on 16 vCPUs (AMD EPYC), summing to 21 min.", "Together these used 6.7 vCPU-hours."]}}